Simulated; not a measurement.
{"formula": "BaAgCuS2", "space_group": "Cmme", "property": "large polarons", "method": {"name": "r²SCAN, by Fröhlich's model and Feynman's solution of it, from the band masses, the Born charges and the vibrations at Γ", "program": "dft", "known_error": "In our tests on six simple semiconductors and halides, the electrons' coupling lay within 20% of the value that follows from measurements in five (listed by Devreese, arXiv:cond-mat/0004497) and was half of it in CuCl (whose measured phonon we took from memory), and holes, edges of d or f bands and compounds of Pb, Bi or Po weren't tested."}, "notes": ["Masses are in electron masses, at the polar phonons' energy from each band edge, and α is the Fröhlich coupling. The model leaves out short-range forces, which can trap a carrier whatever its α.", "Here k is in the reciprocal vectors of the cell that is given.", "The remaining notes are on the crystal's structure and ground state.", "r²SCAN puts Cu's and Ag's filled d levels too high, so such a compound's gap is typically 0.6 to 1.1 eV too narrow, and can close."], "caution": "Some of these results are doubtful; see the notes after them.", "structure": {"cell": {"a": 5.902, "b": 13.689, "c": 5.451}, "sites": [["Ag", "4a", 0.25, 0, 0], ["Ba", "4g", 0, 0.25, 0.2448], ["Cu", "4d", 0, 0, 0.5], ["S", "8m", 0, 0.1258, 0.741]], "relaxed_in": "r²SCAN", "starting_structure": "a calculated one from the Alexandria database"}, "values": {"electron_frohlich_coupling": 1.97, "electron_polaron_binding_meV": 47, "electron_polaron_mass_m_e": 0.91, "hole_frohlich_coupling": 2.03, "hole_polaron_binding_meV": 48, "hole_polaron_mass_m_e": 1.1, "mean_longitudinal_polar_phonon_meV": 23}, "ground_state": {"method": "r²SCAN", "program": "dft", "energy_above_hull_meV_per_atom": 37, "magnetic_order": "none"}, "notes_on_the_results": {"notes": ["ε∞ is 6.74 and ε₀ is 19.4, and 1/ε∞ − 1/ε₀, as a mean over directions, is 0.0958. The longitudinal polar modes that screen most lie between 16 and 29 meV.", "Electrons, at the zone-boundary point k = (0, 1, 0): the conductivity mass is 0.54, and α uses ⟨√m⟩² = 0.70. Summed over the polar modes, α is 1.97, and with a mean phonon of 23 meV the length √(ħ/2mω) is 15.3 Å. The polaron is bound by 46.7 meV, and its mass is 0.91. With the band's anisotropy, the coupling is taken to add to the polaron's mass as α = 2.63 would in a round band. By direction and band, the masses run from about 0.33 to 7.8 or more, so one mass stands for them only roughly. Another valley at a point near k = (0.53, 0, 0.46), 0.14 eV further from the gap, is left out.", "Holes, at the zone-boundary point k = (0, 0, 0.5): the conductivity mass is 0.70, and α uses ⟨√m⟩² = 0.75. Summed over the polar modes, α is 2.03, and with a mean phonon of 23 meV the length √(ħ/2mω) is 14.8 Å. The polaron is bound by 48.4 meV, and its mass is 1.1. By direction and band, the masses run from about 0.52 to 1.6 or more, so one mass stands for them only roughly.", "With so narrow a calculated gap, ε∞ and a light band's mass can be far off, and the polarons' values with them."]}, "run_times": {"this_property": ["r²SCAN DFPT Γ-point phonons, permittivity and Born charges with their ground state (10 atoms, 80 k-points, further k-points of its own for the field's response): 56 s on 16 vCPUs (Intel Xeon).", "r²SCAN single point with band energies, 5 runs (10 atoms, 48 k-points): from 12 s (bands at 12 k-points) to 29 s (bands at 56 k-points) on 4 vCPUs (Intel Xeon), summing to 1.7 min.", "Together these used 22 vCPU-minutes."]}}